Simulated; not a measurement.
{"formula": "Mg2GaSbN4", "space_group": "Pmn2_1", "property": "phonon spectrum", "method": {"name": "harmonic phonons by finite displacements in r²SCAN", "program": "The DFT code for the forces and phonopy 4.13 for the interpolation, with our own scripts for the force constants and sums", "known_error": "In our tests of r²SCAN on insulators without moments, the highest optical frequency at Γ, without any longitudinal shift, was typically 1.3% from the measured one (91 crystals) and the entropy at 298 K 1.2% (62), with nine in ten within about 6 and 4%, but one soft polar mode was 30% too low."}, "notes": ["The force constants are from frozen waves at 8 distinct wavevectors, on a superlattice that is at least 10 Å across.", "The LO–TO splitting is from Born charges and ε∞ found by perturbation theory with r²SCAN.", "The optical frequencies at Γ are without the shift of the longitudinal modes.", "The sums over the modes are given whether or not the crystal survives to each temperature, and leave out anharmonicity and thermal expansion.", "An instability between the calculated wavevectors could be missed, as could a weak one to a uniform strain.", "The Debye temperature is that of a Debye spectrum with the same mean frequency, and can lie far from the usual one, which rests on the sound waves.", "The dispersion's lines are in the reciprocal axes of the conventional cell, and run from Γ up to the wave that doubles the primitive cell. A point with * is interpolated, which is least sure for the lowest branches, and can make a real mode imaginary. At ζ = 0 the longitudinal modes have their shift for that direction.", "Wavevectors q are in the reciprocal axes of the conventional cell.", "The values leave out spin–orbit coupling.", "The remaining notes are on the crystal's structure and ground state.", "The gap in r²SCAN is typically 20 to 30% too narrow, by our tests."], "values": {"has_imaginary_modes": false, "highest_frequency_cm-1": 762, "optical_frequencies_at_gamma_cm-1": [109, 139, 148, 166, 183, 203, 216, 219, 235, 239, 240, 245, 276, 297, 321, 321, 349, 366, 369, 377, 377, 471, 475, 477, 492, 509, 513, 515, 536, 538, 547, 563, 570, 576, 592, 602, 608, 620, 625, 656, 670, 672, 697, 699, 710], "highest_longitudinal_frequency_at_gamma_cm-1": 762, "frequencies_at_zone_boundary_cm-1": {"q = (0, 1/2, 0)": [73, 91, 100, 118, 137, 154, 167, 174, 195, 200, 205, 209, 232, 238, 250, 304, 304, 308, 324, 329, 352, 353, 377, 392, 473, 478, 485, 495, 508, 508, 518, 532, 545, 555, 559, 573, 580, 589, 612, 622, 623, 650, 673, 674, 677, 682, 722, 752], "q = (1/2, 0, 0)": [93, 93, 95, 95, 166, 166, 181, 181, 201, 201, 216, 216, 261, 261, 281, 281, 304, 304, 325, 325, 350, 350, 354, 354, 475, 475, 481, 481, 520, 520, 545, 545, 559, 559, 573, 573, 579, 579, 606, 606, 645, 645, 673, 673, 702, 702, 721, 721], "q = (0, 0, 1/2)": [94, 94, 107, 107, 138, 138, 169, 169, 177, 177, 202, 202, 209, 209, 257, 257, 278, 278, 339, 339, 390, 390, 401, 401, 483, 483, 510, 510, 512, 512, 528, 528, 558, 558, 577, 577, 579, 579, 605, 605, 623, 623, 663, 663, 700, 700, 730, 730], "q = (0, 1/2, 1/2)": [112, 112, 134, 134, 144, 144, 184, 184, 186, 186, 200, 200, 204, 204, 226, 226, 258, 258, 357, 357, 371, 371, 405, 405, 496, 496, 502, 502, 509, 509, 525, 525, 564, 564, 568, 568, 576, 576, 614, 614, 623, 623, 671, 671, 695, 695, 735, 735], "q = (1/2, 1/2, 0)": [118, 118, 127, 127, 151, 151, 181, 181, 195, 195, 205, 205, 286, 286, 289, 289, 300, 300, 304, 304, 342, 342, 348, 348, 473, 473, 490, 490, 522, 522, 534, 534, 552, 552, 570, 570, 581, 581, 612, 612, 656, 656, 671, 671, 688, 688, 728, 728], "q = (1/2, 0, 1/2)": [128, 128, 132, 132, 153, 153, 168, 168, 174, 174, 182, 182, 257, 257, 263, 263, 297, 297, 302, 302, 371, 371, 380, 380, 490, 490, 493, 493, 525, 525, 550, 550, 552, 552, 573, 573, 585, 585, 608, 608, 630, 630, 669, 669, 712, 712, 719, 719], "q = (1/2, 1/2, 1/2)": [133, 133, 137, 137, 160, 160, 183, 183, 190, 190, 191, 191, 229, 229, 232, 232, 323, 323, 329, 329, 352, 352, 362, 362, 493, 493, 499, 499, 523, 523, 530, 530, 547, 547, 573, 573, 594, 594, 614, 614, 635, 635, 671, 671, 705, 705, 724, 724]}, "dispersion_cm-1": {"(ζ, 0, 0)": {"ζ = 0": [0, 0, 0, 109, 139, 148, 166, 183, 203, 216, 222, 235, 239, 240, 245, 276, 298, 321, 321, 349, 365, 369, 377, 377, 471, 475, 477, 492, 509, 513, 532, 538, 547, 561, 570, 576, 577, 592, 602, 608, 625, 656, 670, 672, 697, 699, 710, 733], "ζ = 1/4*": [46, 47, 93, 131, 132, 141, 164, 202, 206, 218, 222, 229, 235, 249, 249, 274, 301, 324, 327, 342, 351, 358, 364, 370, 475, 475, 477, 487, 517, 524, 525, 547, 554, 560, 568, 573, 580, 586, 604, 608, 630, 654, 672, 672, 699, 705, 708, 730], "ζ = 1/2": [93, 93, 95, 95, 166, 166, 181, 181, 201, 201, 216, 216, 261, 261, 281, 281, 304, 304, 325, 325, 350, 350, 354, 354, 475, 475, 481, 481, 520, 520, 545, 545, 559, 559, 573, 573, 579, 579, 606, 606, 645, 645, 673, 673, 702, 702, 721, 721]}, "(0, ζ, 0)": {"ζ = 0": [0, 0, 0, 109, 139, 148, 166, 183, 203, 216, 219, 235, 239, 240, 245, 276, 297, 321, 321, 350, 366, 369, 377, 377, 471, 475, 477, 498, 509, 513, 515, 536, 538, 559, 563, 576, 592, 601, 608, 620, 625, 647, 656, 670, 675, 699, 703, 762], "ζ = 1/4*": [47, 55, 100, 107, 135, 148, 181, 183, 188, 198, 204, 217, 234, 243, 252, 290, 306, 316, 328, 329, 362, 367, 370, 386, 472, 475, 486, 491, 508, 509, 518, 535, 543, 557, 560, 575, 586, 594, 611, 621, 624, 648, 663, 671, 676, 691, 713, 758], "ζ = 1/2": [73, 91, 100, 118, 137, 154, 167, 174, 195, 200, 205, 209, 232, 238, 250, 304, 304, 308, 324, 329, 352, 353, 377, 392, 473, 478, 485, 495, 508, 508, 518, 532, 545, 555, 559, 573, 580, 589, 612, 622, 623, 650, 673, 674, 677, 682, 722, 752]}, "(0, 0, ζ)": {"ζ = 0": [0, 0, 0, 109, 139, 148, 166, 183, 203, 216, 219, 235, 239, 240, 245, 276, 297, 321, 321, 349, 365, 373, 377, 377, 471, 477, 492, 509, 513, 513, 515, 536, 547, 563, 563, 570, 592, 602, 608, 620, 622, 625, 656, 672, 689, 697, 710, 753], "ζ = 1/4*": [55, 61, 110, 110, 133, 135, 167, 182, 183, 189, 214, 215, 217, 230, 244, 264, 283, 325, 326, 340, 375, 386, 386, 392, 478, 479, 502, 508, 513, 513, 519, 534, 550, 563, 567, 572, 588, 596, 600, 617, 621, 624, 657, 672, 694, 698, 714, 746], "ζ = 1/2": [94, 94, 107, 107, 138, 138, 169, 169, 177, 177, 202, 202, 209, 209, 257, 257, 278, 278, 339, 339, 390, 390, 401, 401, 483, 483, 510, 510, 512, 512, 528, 528, 558, 558, 577, 577, 579, 579, 605, 605, 623, 623, 663, 663, 700, 700, 730, 730]}}, "density_of_states": {"bin_width_cm-1": 40, "percent_of_modes": [0, 1, 4, 7, 9, 7, 6, 4, 6, 6, 0, 2, 9, 10, 9, 7, 6, 5, 3]}, "mean_frequency_cm-1": 411, "mean_frequency_by_element_cm-1": {"Mg": 337, "Ga": 229, "Sb": 212, "N": 544}, "debye_temperature_of_the_mean_frequency_K": 789, "widest_gap_cm-1": 66, "branch_groups": [{"branches": 24, "range_cm-1": [0, 405], "kinetic_energy_percent": {"Mg": 40, "Ga": 23, "Sb": 23, "N": 14}}, {"branches": 24, "range_cm-1": [471, 762], "kinetic_energy_percent": {"N": 86}}], "zero_point_energy_meV_per_atom": 76.5, "vibrational_free_energy_meV_per_atom": {"50 K": 76, "100 K": 75, "200 K": 69, "298 K": 56, "600 K": -18, "1000 K": -170}, "vibrational_entropy_J_per_K_mol_atoms": {"50 K": 0.7, "100 K": 3.2, "200 K": 9.7, "298 K": 15.9, "600 K": 30.2, "1000 K": 42.2}, "isochoric_heat_capacity_J_per_K_mol_atoms": {"50 K": 1.8, "100 K": 6.0, "200 K": 13.2, "298 K": 17.7, "600 K": 22.7, "1000 K": 24.1}, "isochoric_specific_heat_at_298_K_J_per_g_K": 0.479, "mean_on_site_force_constant_N_per_m": {"Mg": 184, "Ga": 272, "Sb": 491, "N": 263}, "rms_displacement_along_one_axis_at_298_K_Å": {"Mg": 0.072, "Ga": 0.063, "Sb": 0.058, "N": 0.07}, "rms_displacement_along_one_axis_at_0_K_Å": {"Mg": 0.049, "Ga": 0.036, "Sb": 0.03, "N": 0.052}, "rms_displacement_by_axis_at_298_K_Å": {"Mg": {"a": 0.071, "b": 0.069, "c": 0.076}, "Ga": {"a": 0.062, "b": 0.064, "c": 0.064}, "Sb": {"a": 0.057, "b": 0.057, "c": 0.059}, "N": {"a": 0.07, "b": 0.068, "c": 0.071}}}, "structure": {"cell": {"a": 6.55, "b": 5.872, "c": 5.34}, "sites": [["Mg", "4b", 0.2497, 0.1658, 0], ["Ga", "2a", 0, 0.3377, 0.4949], ["Sb", "2a", 0, 0.6579, 0.9945], ["N", "2a", 0, 0.3436, 0.1298], ["N", "2a", 0, 0.6499, 0.6212], ["N", "4b", 0.2482, 0.1757, 0.6063]], "relaxed_in": "r²SCAN", "starting_structure": "a calculated one from the Alexandria database"}, "ground_state": {"method": "r²SCAN", "program": "dft", "energy_above_hull_meV_per_atom": 3, "magnetic_order": "none"}, "notes_on_the_results": {"notes": ["The zone's boundary is listed only where a wave doubles the cell. The softest mode there has 48% of its kinetic energy on Sb, 27% on Ga and 16% on N, and moves the atoms mostly along a."]}, "run_times": {"this_property": ["r²SCAN single point (16 atoms, 128 k-points): 27 s on 4 vCPUs (AMD EPYC).", "r²SCAN single point, 118 runs: from 10 s (16 atoms, 128 k-points) to 42 s (32 atoms, 4×4×4 k-mesh) on 16 vCPUs, summing to 48 min.", "r²SCAN DFPT permittivity and Born charges with their ground state (16 atoms, 72 k-points, 336-point k-mesh for the density and further k-points of its own for the field's response): 70 s on 16 vCPUs (AMD EPYC).", "phonopy, phonon spectrum and thermal properties from given force constants (16 atoms): 3 s on 4 vCPUs (AMD EPYC).", "phonopy, phonon density of states from given force constants (16 atoms): 4 s on 4 vCPUs (AMD EPYC).", "phonopy, phonon dispersion from given force constants (16 atoms): 1 s on 4 vCPUs (AMD EPYC).", "Together these used 13 vCPU-hours."]}}